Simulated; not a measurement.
{"formula": "SrFe2Ge2", "space_group": "C2/m", "property": "orbital make-up of the electronic states", "method": {"name": "r²SCAN, with Löwdin's projections of the states", "program": "our DFT code", "known_error": "In our tests on 61 crystals, our DFT code and VASP agreed within 0.05 eV on a centre and 1 point on a share nine times in ten, but another choice of orbitals often changes a share by 10 to 60% of itself, and typically moves a centre by 0.1 eV, or by 0.3 for an early metal's d and 0.7 for a metal's p."}, "notes": ["Our DFT code projects the states on free atoms' orbitals, made orthogonal by Löwdin's method, and our own script averages over energy, so counts and shares are approximate.", "A shell's centre is the mean energy of the middle 80% of its filled states, over all its element's atoms, and its marks are the means around their 10% and 90% points. Its count includes its share of the bonds, so a formally empty shell has one too.", "Energies are from the Fermi level, and states are counted down to −12 eV, or −17 for Ge 4s and Ge 4p. A shell may have gaps between its marks, so its centre is a mean and needn't be a level. Weight in a distant band can pull a mark far out, and the centre too.", "Densities of states are of both spins, and are converged to about 5%, except beside narrow peaks and in dips. Those at the Fermi level are averaged over about 0.1 eV, so beside a steep edge they take in its tail.", "The rest of the states lies in shells that aren't named, such as most elements' outer s, or in no orbital, as between the atoms. Most metals' empty p shells aren't projected on, so their neighbours' counts and shares take in part of that weight.", "The empty d shell of Sr is projected on for the shares, and not for the counts.", "The d shell of Sr is wide enough to take in part of the neighbours' states, so its weight at the Fermi level can be too high.", "The remaining notes are on the crystal's structure and ground state.", "r²SCAN puts the magnetic metals Cr, Fe and Co too low in energy beside many of their compounds, so one that has been made can seem unstable, most of all where that element is among its competing phases.", "r²SCAN can give a metal moments that are too large, or that the real one lacks, and can choose the wrong order."], "caution": "The crystal's structure or ground state is in some doubt; see the notes after the results.", "structure": {"cell": {"a": 11.758, "b": 4.076, "c": 4.111, "beta": 108.71}, "sites": [["Sr", "2a", 0, 0, 0], ["Fe", "4i", 0.2488, 0, 0.7768], ["Ge", "4i", 0.3723, 0, 0.3905]], "relaxed_in": "r²SCAN", "starting_structure": "a calculated one from the Alexandria database"}, "values": {"filled_shells": {"Fe 3d": {"electrons_per_atom": 6.7, "centre_eV": -2.86, "lower_mark_eV": -4.4, "upper_mark_eV": -0.8}, "Ge 4s": {"electrons_per_atom": 1.6, "centre_eV": -8.88, "lower_mark_eV": -10.1, "upper_mark_eV": -4.7}, "Ge 4p": {"electrons_per_atom": 3.5, "centre_eV": -2.82, "lower_mark_eV": -5.1, "upper_mark_eV": -0.9}}, "states_at_the_fermi_level_per_eV_per_atom": 0.38, "mean_states_per_eV_per_atom_in_ranges_from_the_fermi_level": {"−1.5 to 0 eV": 0.66, "−0.3 to 0 eV": 0.37, "0 to 0.3 eV": 0.46, "0 to 1.5 eV": 0.78}, "shares_at_the_fermi_level_percent": {"Fe 3d": 66, "Ge 4p": 18, "Sr 4d": 9, "Ge 4s": 1, "the rest": 6}, "states_at_the_fermi_level_per_eV_per_atom_of_its_element": {"Sr 4d": 0.17, "Fe 3d": 0.63, "Ge 4s": 0.014, "Ge 4p": 0.17}}, "ground_state": {"method": "r²SCAN", "program": "our DFT code", "energy_above_hull_meV_per_atom": 91, "magnetic_order": "antiferromagnetic"}, "notes_on_the_results": {"notes": ["Within 1.5 eV of the Fermi level the density of states, per eV and atom and averaged over about 0.1 eV, is highest (1.22) at +1.15 eV. Within 1.5 eV of the Fermi level it is lowest (0.36) at −0.25 eV.", "The remaining notes are on the crystal's structure and ground state.", "The crystal's relaxation began in space group I4/mmm with 5 atoms in the primitive cell, and didn't keep that symmetry.", "Against the structure on which the magnetic orders were first compared, the lowest one's relaxation strains the crystal by up to 2.0% and shifts atoms by up to 0.12 Å."]}, "run_times": {"this_property": ["Our DFT code, r²SCAN single point with density of states, 2 runs (10 atoms, 405 k-points, 2,601-point k-mesh for the density of states, spin-polarised): 97 s to 2.6 min each on 16 vCPUs.", "Of these, the runs added for the analysis of the shells (methods run: r²SCAN) used 26 vCPU-minutes.", "Of these, the runs added for the analysis of the Fermi level (methods run: r²SCAN) used 41 vCPU-minutes.", "A calculation may also rest on runs that weren't added for it."]}}